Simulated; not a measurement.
{"material": "amorphous SiO₂/largely crystalline HfO₂ with an oxide layer of 75% Sr and 25% Nb", "family": "dipole layers between amorphous silica and largely crystalline hafnia", "design": {"dopant": "Nb", "codopant": "Sr", "share": 75}, "added_cations_1e14_per_cm2": {"Nb": 1.81, "Sr": 5.44}, "method": "Learned potentials made this structure. NEP89 quenched the two films, and PET-MAD relaxed them, and then, with every mass set to 25 u, melted the middle of the stack at 5000 K, held it at 3200 K for 4.5 ps, cooled it to 1400 K in 9 ps and then to 100 K, and relaxed it. r²SCAN at 500 eV (PAW, Γ point, dipole correction) then relaxed it for up to 12 steps, towards 0.12 eV/Å. Atoms tagged 0 stayed where the potentials put them, and those tagged 2 moved as one body. The undoped stacks' and crystalline oxides' values were calculated beforehand in the DFT code, with the same PAW files. A threshold shift is the vacuum step of a blank, which is the same stack with a layer of HfO₂, less this stack's.", "check_against_measurements": "This method missed its check: for six elements, differences between mean shifts were 0.32 V off, where 0.25 was allowed and predicting no change gives 0.44. That supports a large change's direction, and not its size. The other quantities are unchecked. No measured shift was compared for Nb. Measured with Sr alone, in other stacks: the most negative of five caps of unknown dose (Kirsch et al., Applied Physics Letters, 2008), whose shifts were 0.25 to 0.6 V in size (Sivasubramani et al., VLSI Symposium 2007).", "limits": "There is no silicon channel, gate metal or fixed charge, and the layer was put at the interface by hand. The potentials have no explicit long-range electrostatics. PET-MAD's energies favour large dipoles more than r²SCAN's do, so it probably exaggerates differences between layers. The slab's free faces can set its gap. The melt's height is fixed by an assumed volume for each oxide, which the added thickness mostly repeats.", "note": "This is one small glass. Its step scatters from glass to glass by 0.6 to 1.2 V, depending on the layer, so only the mean of many is a prediction. A state's shares are as the DFT code divides it among the atoms, and another division would give other shares.", "zero_of_the_shifts": "The blank only adds HfO₂ to HfO₂, which should shift nothing, yet its vacuum step lies 0.26 ± 0.05 V from that of the stack with no layer, for an unknown cause. So the zero of these shifts is unsure by about that much, and those from the blank were mostly more negative than the measured ones.", "threshold_shift_of_all_cells_V": {"mean": -0.974, "standard_error": 0.083, "cells": 128, "mean_from_the_stack_with_no_layer": -0.709}, "r2SCAN": {"vacuum_step_hafnia_less_silica_eV": -1.784, "slab_gap_eV": 3.575, "highest_filled_state_shares": {"Si": 0.01, "O": 0.94, "Hf": 0.03, "Sr": 0.01, "Nb": 0.01}, "lowest_empty_state_shares": {"Si": 0.0, "O": 0.39, "Hf": 0.61, "Sr": 0.0, "Nb": 0.0}, "threshold_shift_V": -0.133, "largest_force_left_eV_per_angstrom": 0.12, "dopants": {"Nb": {"effective_coordination_number": 4.13, "oxygen_bond_angstrom": 1.875, "share_of_its_oxygens_on_Si": 0.33, "share_of_its_oxygens_on_Hf": 0.22}, "Sr": {"effective_coordination_number": 4.83, "oxygen_bond_angstrom": 2.514, "share_of_its_oxygens_on_Si": 0.39, "share_of_its_oxygens_on_Hf": 0.43}}, "Si_O_Si_bridges": 43, "oxygens_on_one_Si": 10, "O_O_bonds": 0}, "structure_from_the_learned_potentials": {"cell_angstrom": [10.5, 10.5, 29.0], "elements": "Si Si O O Si O Si O O O O O Si O O O Si O O O O Si O O Si O O O O O Si O O O O O O Si O O Si O O O Si O O O O O O Si O Si O O O Si O Si Si O Si Si Si Si Si O Si O Si O O O O Hf O Hf O O Hf O O Hf Hf Hf O Hf Hf O Hf O O O O O O O O Hf Hf O O O Hf Hf O Hf O O O O O Hf O O Hf Hf O O O Hf O O O O O Hf O O O Hf Hf O O O O Hf Hf Hf O O O O Sr Sr O O Nb Sr Nb O Sr Sr Sr O O O O O O O O", "tags": "1110110010101001010011110011100110001110111001110010000001111010000001102221222211111211211112222121222122122211211222111121112111222122112121211111111111111111111", "positions_angstrom": [[9.708, 7.959, 11.446], [10.066, 2.084, 11.797], [9.606, 7.29, 9.953], [8.092, 8.083, 7.63], [0.054, 2.26, 8.854], [9.667, 9.52, 10.939], [3.524, 4.917, 7.656], [3.116, 3.634, 6.712], [1.808, 9.441, 10.058], [4.098, 6.416, 5.164], [4.04, 3.14, 11.196], [0.769, 2.7, 5.735], [0.446, 10.322, 10.375], [2.774, 8.664, 6.134], [2.64, 6.227, 7.297], [7.651, 1.438, 9.568], [5.498, 5.743, 5.796], [10.233, 2.88, 10.335], [1.29, 6.825, 5.208], [4.812, 10.078, 5.728], [4.413, 8.7, 10.172], [4.424, 4.627, 10.542], [8.467, 7.437, 12.384], [3.604, 0.667, 10.62], [6.309, 0.128, 5.922], [5.06, 5.32, 7.303], [5.243, 8.232, 12.497], [4.26, 5.626, 11.731], [3.405, 4.724, 9.255], [6.863, 2.955, 7.366], [2.055, 2.389, 6.691], [5.157, 2.007, 9.083], [6.323, 9.779, 14.312], [10.346, 6.828, 7.549], [1.585, 2.335, 8.249], [8.13, 5.674, 8.644], [10.428, 0.63, 9.058], [7.355, 0.772, 11.037], [5.986, 1.49, 11.588], [6.619, 6.899, 5.74], [3.084, 1.026, 16.433], [3.514, 7.836, 14.483], [6.55, 7.165, 10.276], [3.594, 10.123, 8.163], [2.75, 7.057, 5.903], [8.024, 5.155, 11.272], [5.927, 4.609, 9.89], [6.893, 9.713, 10.901], [6.418, 1.572, 5.163], [9.166, 7.465, 5.308], [2.229, 4.707, 13.854], [3.431, 10.082, 6.557], [10.021, 4.987, 5.798], [7.791, 7.989, 6.023], [2.642, 0.963, 6.193], [6.151, 4.342, 5.189], [6.517, 0.387, 7.507], [8.337, 5.807, 12.742], [0.567, 7.847, 12.272], [3.366, 9.849, 9.717], [4.729, 1.809, 10.62], [9.66, 3.036, 7.718], [7.161, 5.656, 10.002], [9.029, 7.041, 8.47], [10.364, 6.546, 5.938], [6.956, 3.012, 5.732], [6.589, 1.735, 8.393], [8.534, 3.008, 5.336], [9.867, 3.431, 6.143], [8.592, 1.33, 11.933], [5.856, 8.435, 11.034], [7.341, 9.453, 5.47], [6.05, 7.419, 23.831], [8.443, 9.168, 21.824], [3.243, 0.418, 23.778], [3.065, 1.979, 19.695], [5.722, 2.169, 22.02], [9.86, 0.415, 22.309], [6.05, 0.419, 23.831], [3.193, 9.17, 21.821], [8.367, 5.848, 19.717], [3.183, 10.321, 13.24], [9.639, 7.412, 20.179], [0.393, 0.586, 18.417], [0.008, 3.923, 18.038], [7.194, 9.168, 23.408], [1.917, 0.174, 19.704], [8.25, 2.055, 19.725], [4.608, 7.419, 22.304], [10.37, 3.899, 16.012], [3.276, 9.14, 19.737], [9.4, 2.066, 18.045], [4.435, 7.387, 20.205], [5.722, 5.668, 22.019], [3.192, 2.17, 21.822], [0.801, 0.416, 23.834], [3.192, 5.672, 21.822], [1.711, 0.212, 16.913], [8.491, 3.92, 23.783], [5.367, 4.048, 18.01], [1.946, 5.666, 23.409], [6.05, 3.92, 23.833], [0.471, 9.167, 22.021], [3.983, 3.865, 19.856], [7.195, 5.668, 23.409], [1.946, 2.166, 23.409], [9.308, 5.551, 18.011], [7.195, 2.168, 23.409], [0.8, 3.917, 23.837], [3.241, 3.919, 23.777], [5.794, 3.969, 16.16], [2.07, 7.674, 19.233], [8.442, 2.17, 21.825], [5.798, 7.422, 18.235], [7.132, 9.149, 17.996], [3.242, 7.419, 23.78], [9.858, 7.416, 22.309], [4.609, 3.92, 22.305], [4.439, 0.491, 20.186], [9.316, 3.896, 20.072], [4.249, 5.888, 17.974], [3.016, 5.883, 19.562], [0.47, 5.667, 22.022], [4.117, 10.395, 15.859], [7.161, 7.517, 19.783], [4.626, 9.17, 18.266], [0.47, 2.167, 22.024], [5.878, 0.421, 18.221], [1.471, 5.151, 18.58], [1.354, 2.491, 18.802], [0.802, 7.416, 23.834], [1.947, 9.165, 23.408], [9.858, 3.916, 22.31], [6.653, 5.348, 18.71], [8.492, 7.419, 23.784], [8.492, 0.417, 23.782], [7.166, 0.321, 19.818], [8.43, 9.158, 19.656], [4.61, 0.42, 22.306], [7.397, 9.287, 15.902], [5.721, 9.17, 22.018], [9.66, 0.533, 20.217], [8.442, 5.671, 21.824], [0.78, 6.606, 15.345], [0.336, 7.344, 17.614], [0.841, 8.946, 14.452], [0.744, 0.901, 11.573], [9.842, 9.416, 18.252], [4.449, 9.409, 14.181], [2.467, 2.286, 13.157], [0.582, 4.985, 14.532], [2.74, 2.195, 15.455], [5.116, 5.849, 14.593], [7.81, 3.043, 15.272], [2.862, 7.396, 11.995], [6.928, 0.736, 16.581], [6.484, 2.507, 18.781], [7.338, 5.256, 13.854], [6.263, 7.508, 16.291], [3.966, 1.618, 17.816], [10.479, 2.791, 13.147], [9.857, 5.395, 13.156], [9.231, 9.071, 15.462]]}, "structure_after_r2SCAN": {"cell_angstrom": [10.5, 10.5, 29.0], "elements": "Si Si O O Si O Si O O O O O Si O O O Si O O O O Si O O Si O O O O O Si O O O O O O Si O O Si O O O Si O O O O O O Si O Si O O O Si O Si Si O Si Si Si Si Si O Si O Si O O O O Hf O Hf O O Hf O O Hf Hf Hf O Hf Hf O Hf O O O O O O O O Hf Hf O O O Hf Hf O Hf O O O O O Hf O O Hf Hf O O O Hf O O O O O Hf O O O Hf Hf O O O O Hf Hf Hf O O O O Sr Sr O O Nb Sr Nb O Sr Sr Sr O O O O O O O O", "tags": "1110110010101001010011110011100110001110111001110010000001111010000001102221222211111211211112222121222122122211211222111121112111222122112121211111111111111111111", "positions_angstrom": [[9.719, 8.017, 11.387], [10.009, 2.063, 11.779], [9.633, 7.273, 9.939], [8.092, 8.083, 7.63], [0.053, 2.272, 8.843], [9.582, 9.545, 10.826], [3.524, 4.917, 7.656], [3.116, 3.634, 6.712], [1.752, 9.46, 9.988], [4.098, 6.416, 5.164], [4.037, 3.144, 11.136], [0.769, 2.7, 5.735], [0.398, 10.326, 10.321], [2.774, 8.664, 6.134], [2.64, 6.227, 7.297], [7.642, 1.442, 9.572], [5.498, 5.743, 5.796], [10.229, 2.869, 10.334], [1.29, 6.825, 5.208], [4.812, 10.078, 5.728], [4.344, 8.671, 10.168], [4.471, 4.618, 10.497], [8.49, 7.479, 12.321], [3.558, 0.668, 10.588], [6.309, 0.128, 5.922], [5.06, 5.32, 7.303], [5.246, 8.219, 12.461], [4.426, 5.62, 11.695], [3.4, 4.756, 9.26], [6.863, 2.955, 7.366], [2.055, 2.389, 6.691], [5.138, 1.99, 9.05], [6.409, 9.996, 13.978], [10.346, 6.828, 7.549], [1.585, 2.335, 8.249], [8.13, 5.674, 8.644], [10.401, 0.651, 9.015], [7.315, 0.749, 11.022], [5.946, 1.475, 11.557], [6.619, 6.899, 5.74], [3.366, 1.35, 16.135], [3.587, 8.028, 14.462], [6.506, 7.155, 10.211], [3.594, 10.123, 8.163], [2.75, 7.057, 5.903], [7.973, 5.161, 11.234], [5.944, 4.559, 9.804], [6.83, 9.703, 10.824], [6.418, 1.572, 5.163], [9.166, 7.465, 5.308], [2.285, 4.971, 13.538], [3.431, 10.082, 6.557], [10.021, 4.987, 5.798], [7.791, 7.989, 6.023], [2.642, 0.963, 6.193], [6.151, 4.342, 5.189], [6.517, 0.387, 7.507], [8.437, 5.848, 12.628], [0.608, 7.997, 12.162], [3.317, 9.835, 9.703], [4.701, 1.791, 10.58], [9.66, 3.036, 7.718], [7.13, 5.65, 9.954], [9.029, 7.041, 8.47], [10.364, 6.546, 5.938], [6.956, 3.012, 5.732], [6.589, 1.735, 8.393], [8.534, 3.008, 5.336], [9.867, 3.431, 6.143], [8.541, 1.312, 11.935], [5.81, 8.419, 10.972], [7.341, 9.453, 5.47], [6.279, 7.674, 23.502], [8.671, 9.422, 21.495], [3.471, 0.673, 23.45], [3.287, 2.235, 19.389], [5.95, 2.423, 21.691], [10.088, 0.669, 21.98], [6.278, 0.674, 23.503], [3.422, 9.424, 21.493], [8.589, 6.108, 19.396], [3.217, 10.484, 13.186], [9.878, 7.67, 19.848], [0.624, 0.858, 18.067], [0.233, 4.188, 17.791], [7.423, 9.422, 23.08], [2.167, 0.413, 19.324], [8.483, 2.296, 19.401], [4.837, 7.673, 21.976], [10.655, 4.137, 15.778], [3.523, 9.39, 19.419], [9.616, 2.32, 17.712], [4.688, 7.635, 19.885], [5.95, 5.922, 21.69], [3.421, 2.424, 21.493], [1.029, 0.67, 23.506], [3.421, 5.926, 21.494], [1.931, 0.606, 16.538], [8.719, 4.174, 23.454], [5.589, 4.283, 17.735], [2.174, 5.92, 23.081], [6.278, 4.174, 23.504], [0.699, 9.422, 21.693], [4.23, 4.118, 19.59], [7.424, 5.922, 23.081], [2.174, 2.421, 23.08], [9.546, 5.821, 17.703], [7.423, 2.422, 23.081], [1.029, 4.171, 23.508], [3.47, 4.173, 23.449], [6.001, 4.148, 15.914], [2.332, 7.918, 18.926], [8.671, 2.424, 21.496], [6.039, 7.668, 17.911], [7.372, 9.398, 17.649], [3.471, 7.673, 23.452], [10.087, 7.671, 21.981], [4.838, 4.174, 21.976], [4.673, 0.744, 19.867], [9.554, 4.148, 19.749], [4.484, 6.132, 17.655], [3.274, 6.132, 19.249], [0.699, 5.921, 21.694], [4.388, 10.665, 15.677], [7.407, 7.785, 19.452], [4.872, 9.412, 17.962], [0.698, 2.421, 21.696], [6.099, 0.668, 17.902], [1.721, 5.402, 18.28], [1.559, 2.753, 18.556], [1.031, 7.671, 23.505], [2.176, 9.42, 23.08], [10.087, 4.17, 21.982], [6.889, 5.608, 18.398], [8.72, 7.673, 23.455], [8.72, 0.672, 23.453], [7.409, 0.56, 19.482], [8.681, 9.412, 19.3], [4.838, 0.674, 21.978], [7.549, 9.563, 15.539], [5.949, 9.424, 21.69], [9.902, 0.781, 19.88], [8.671, 5.925, 21.496], [0.843, 6.921, 15.013], [0.613, 7.576, 17.335], [0.986, 9.34, 14.162], [0.678, 0.861, 11.572], [10.107, 9.67, 17.894], [4.536, 9.557, 14.033], [2.435, 2.452, 12.979], [0.681, 5.263, 14.302], [3.132, 2.547, 15.159], [5.344, 6.031, 14.402], [8.029, 3.091, 15.049], [2.846, 7.218, 12.085], [7.13, 1.002, 16.258], [6.727, 2.753, 18.492], [7.576, 5.307, 13.839], [6.451, 7.759, 15.957], [4.207, 1.928, 17.536], [10.402, 2.795, 13.122], [10.004, 5.464, 12.845], [9.361, 9.487, 15.048]]}, "run_times": ["melt and quench of 2 cells with the learned potential PET-MAD, 64 runs (163 atoms): 3,030 to 8,620 s each on 4 vCPUs (AMD EPYC, Intel Xeon).", "r²SCAN relaxation, 128 runs (163 atoms): 146 to 1,236 s each on 16 vCPUs (AMD EPYC, Intel Xeon).", "HSE06 single point, 4 runs (163 atoms): 432 to 804 s each on 16 vCPUs (AMD EPYC)."]}